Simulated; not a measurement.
{"material": "amorphous As₂₄Sb₇Se₆₉", "nominal_atomic_percent": {"As": 24.0, "Sb": 7.0, "Se": 69.0}, "how_its_cells_were_made": "A learned potential (a NEP) cooled 6 melts of about 100 atoms (starting temperature 1200 K) at 0.7 K/ps, under 0.3 GPa, and another, PET-MAD, annealed them. VASP, in r²SCAN+rVV10 without spin, then relaxed each glass's atoms and volume at 0 K. The melts were cooled under a load, which was chosen to bring six trial glasses near their measured densities. So fast a quench leaves more disorder than a real glass has, and the composition may really crystallise or unmix.", "cells": 6, "density": {"method": "The volume that VASP's r²SCAN+rVV10 gave after the learned potential's quench.", "known_error": "It was about 4% under the measured density in 32 chalcogenide glasses and films.", "g_per_cm3": 4.53}, "thermal_conductivity": {"method": "Calculated by the harmonic theory of Allen and Feldman, in r²SCAN+rVV10 without spin, by our plane-wave PAW DFT code. That relaxed each cell's atoms again at its volume, to 0.003 eV/Å, and found its force constants by perturbation theory, at 300 eV and Γ. They were interpolated to 4×4×4 wavevectors, with the long-ranged forces of the Born charges. Those forces are left out in cells 1, 3 and 6, where the filled and empty levels at that k-point, which may be a defect's, lie within 0.5 eV, and the levels there are smeared by 0.05 eV. A mode's diffusivity sums its couplings to the others by the heat flux, and we gave that sum's delta function a Gaussian's standard deviation of 0.34 to 0.37 meV, which is four spacings of the lower half of the modes. The modes have Bose–Einstein statistics, and the structure is frozen at every temperature. Anharmonicity, the long free paths of sound waves, any electrons' heat and a film's interfaces are left out.", "known_error": "It usually reads low, and it failed its check on changes. For about 35 chalcogenide glasses and films at room temperature, it gave a median of about 0.75 of the measured value, and 0.6 to 1.15 for eight in ten. Most bulk selenides read about 0.7, as did Ge₂Sb₂Te₅, the best-measured film, while one laboratory's films and two Te-rich glasses mostly read high. It followed the changes among bulk Ge–Ga–Se glasses, but among like tellurides it did worse than assuming none. Other temperatures are unchecked, and many such glasses soften or crystallise below 600 K.", "numerical_tests": "In tests on about ten chalcogenide cells, another k-point moved the value at 300 K by up to 4%, and the recommended 500 eV by about 1% at most. Leaving out the Born charges' forces lowered it by 2 to 6%. VASP's force constants, with our own sum, gave 7% more in one cell. Twice the atoms moved GeSe₂'s by −1 ± 3%.", "cautions": ["Some of these results are doubtful; see the notes after them."], "at_300_k_w_per_m_k": 0.141, "its_standard_error_over_the_cells": 0.003, "by_cell_at_300_k_w_per_m_k": {"1": 0.15, "2": 0.14, "3": 0.137, "4": 0.149, "5": 0.135, "6": 0.136}, "thermal_diffusivity_at_300_k_mm2_per_s": 0.106, "by_temperature_w_per_m_k": {"100 K": 0.129, "150 K": 0.136, "200 K": 0.139, "250 K": 0.14, "300 K": 0.141, "400 K": 0.142, "500 K": 0.143, "600 K": 0.143}, "notes_on_the_results": {"cautions": ["In cell 2, some interpolated modes away from Γ are imaginary, and are left out."]}}, "minimum_thermal_conductivity": {"method": "Cahill and Pohl's formula, for comparison, with the speeds of sound from Voigt's averages of VASP's r²SCAN+rVV10 elastic constants. For those a learned potential proposed how the ions follow a strain.", "known_error": "It reads high. For about 35 chalcogenides, the value at 300 K was a median 1.3 times the measured one, and 1.1 to 2.1 for eight in ten. Such cells' Young's moduli average about 14% under the measured ones, so the speeds are probably a little low.", "longitudinal_and_transverse_speeds_km_per_s": [2.12, 1.13], "at_300_k_w_per_m_k": 0.25, "at_high_temperature_w_per_m_k": 0.25}, "thermodynamics": {"method": "Our harmonic sums over the same r²SCAN+rVV10 modes of our DFT code, at constant volume.", "known_error": "They weren't checked against measurements. They leave out anharmonicity, expansion, the glass transition and the configurational entropy.", "heat_capacity_j_per_g_k": {"100 K": 0.222, "150 K": 0.261, "200 K": 0.279, "250 K": 0.289, "300 K": 0.294, "400 K": 0.3, "500 K": 0.303, "600 K": 0.304}, "vibrational_entropy_at_300_k_j_per_k_and_mole_of_atoms": 43.3, "zero_point_energy_mev_per_atom": 24.7}, "vibrations": {"method": "Our sums over the same harmonic r²SCAN+rVV10 modes and Allen–Feldman diffusivities of our DFT code, with the cells pooled. A participation ratio is 1 where all atoms share a mode's energy equally.", "known_error": "They weren't checked against measurements. In four cells of various glasses, VASP's wavenumbers agreed within about 5 cm⁻¹ (root mean square). So small a cell describes the lowest band poorly, and overstates a localised mode's participation ratio.", "columns": ["per cent of the modes", "their mean diffusivity in mm²/s", "per cent of the conductivity at 300 K", "their mean participation ratio at Γ", "per cent of the infrared intensity at Γ, by the Born charges of cells 2, 4 and 5"], "by_wavenumber_per_cm": {"0 to 20": [3.3, 0.4, 13.1, 0.4, 0.4], "20 to 40": [10.3, 0.256, 25.9, 0.49, 1.9], "40 to 60": [11.7, 0.184, 21.2, 0.48, 3.1], "60 to 80": [10.8, 0.133, 14.0, 0.44, 4.4], "80 to 100": [10.2, 0.099, 9.8, 0.4, 4.6], "100 to 120": [8.4, 0.068, 5.6, 0.34, 5.7], "120 to 140": [5.6, 0.038, 2.0, 0.2, 6.0], "140 to 160": [2.6, 0.016, 0.4, 0.08, 2.9], "160 to 180": [1.8, 0.012, 0.2, 0.05, 5.9], "180 to 200": [4.1, 0.022, 0.8, 0.1, 16.9], "200 to 220": [6.4, 0.029, 1.7, 0.16, 19.7], "220 to 240": [8.8, 0.032, 2.5, 0.19, 14.5], "240 to 260": [8.9, 0.025, 1.9, 0.17, 7.4], "260 to 280": [6.2, 0.016, 0.8, 0.11, 4.5], "280 to 300": [0.9, 0.005, 0.0, 0.05, 1.3], "300 to 320": [0.1, 0.001, 0.0, 0.03, 0.7]}}, "run_times": ["r²SCAN+rVV10 relaxation, perturbation theory and Allen–Feldman sums in our DFT code, 3 runs (97 to 103 atoms): 927 to 1,070 s each on 16 vCPUs (AMD EPYC).", "r²SCAN+rVV10 relaxation, perturbation theory with a field and Allen–Feldman sums in our DFT code, 3 runs (97 to 103 atoms): 1,228 to 1,628 s each on 16 vCPUs (AMD EPYC)."]}